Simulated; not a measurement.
{"formula": "CdSe", "space_group": "F-43m", "property": "relaxed structure and ground state", "method": {"name": "optB86b-vdW", "program": "VASP 6.6.1", "in_general": "The crystal is relaxed with density functional theory in VASP, a plane-wave PAW code, using optB86b-vdW, a nonlocal van der Waals functional, with spin. DFT starts from a learned potential's guess (PET-MAD or PET-OMat) where that lies near the starting structure, and from the starting structure too where the guess goes far. A few collinear magnetic orders are tried wherever a moment survives, and the relaxation keeps the starting symmetry unless such an order lowers it. All this is at 0 K, for perfectly ordered crystals, without zero-point energy, spin–orbit coupling or a Hubbard U. VASP gives the energies, forces and stresses, and our own optimiser moves the atoms and the cell, with the stress corrected for the finite cutoff."}, "values": {"volume_Å3_per_atom": 28.88, "density_g_per_cm3": 5.5, "formation_energy_eV_per_atom": -0.563, "band_gap_eV": 0.43, "least_direct_gap_eV": 0.43, "magnetic_order": "none"}, "structure": {"cell": {"a": 6.136}, "sites": [["Cd", "4a", 0, 0, 0], ["Se", "4c", 0.25, 0.25, 0.25]], "relaxed_in": "optB86b-vdW", "starting_structure": "a calculated one from the Materials Project", "before_relaxation": {"space_group": "F-43m", "cell": {"a": 6.141}, "sites": [["Cd", "4a", 0, 0, 0], ["Se", "4c", 0.25, 0.25, 0.25]]}}, "notes_on_the_results": {"notes": ["Relaxed CdSe: space group F-43m, 2 atoms in the primitive cell, 28.88 Å³ per atom, 5.50 g/cm³", "Neighbours: Cd has 4 Se at 2.66 Å [CdSe₄ tetrahedron]. Se has 4 Cd at 2.66 Å.", "Formation energy: −0.563 eV per atom, from hcp Cd (space group P6_3/mmc) and trigonal Se (space group P3_121).", "Magnetism: no moments survive from a start with parallel spins.", "Band gap (optB86b-vdW): 0.43 eV, direct, at Γ."]}, "run_times": {"this_calculation": ["VASP, optB86b-vdW single point, 3 runs (2 atoms): from 12 s (7×7×7 k-mesh) to 17 s (5×5×5 k-mesh, spin-polarised, light settings) on 16 vCPUs, summing to 44 s.", "The learned potential PET-OMat, finite-difference Hessian to precondition DFT's relaxation (2 atoms): 9 s on 4 vCPUs (Intel Xeon).", "VASP, optB86b-vdW relaxation (2 atoms, 6×6×6 k-mesh, 3 steps): 29 s on 16 vCPUs (Intel Xeon).", "VASP, optB86b-vdW single point with band energies (2 atoms, 7×7×7 k-mesh, bands at 74 k-points): 57 s on 16 vCPUs (AMD EPYC).", "Together these used 35 vCPU-minutes."]}}